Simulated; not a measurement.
{"formula": "Tl2BaSnSe4", "space_group": "I-42m", "property": "orbital make-up of the electronic states", "method": {"name": "r²SCAN+rVV10, with Löwdin's projections of the states", "program": "our DFT code", "known_error": "In our tests on 61 crystals, our DFT code and VASP agreed within 0.05 eV on a centre and 1 point on a share nine times in ten, but another choice of orbitals often changes a share by 10 to 60% of itself, and typically moves a centre by 0.1 eV, or by 0.3 for an early metal's d and 0.7 for a metal's p."}, "notes": ["Our DFT code projects the states on free atoms' orbitals, made orthogonal by Löwdin's method, and our own script averages over energy, so counts and shares are approximate.", "A shell's centre is the mean energy of the middle 80% of its filled states, over all its element's atoms, and its marks are the means around their 10% and 90% points. Its count includes its share of the bonds, so a formally empty shell has one too.", "Energies are from the valence-band top, and states are counted down to −17 eV. A shell may have gaps between its marks, so its centre is a mean and needn't be a level. Weight in a distant band can pull a mark far out, and the centre too.", "The shares of the highest filled and the lowest empty state are means over any states that are degenerate with them. Those within 0.3 eV can differ, since a flatter band nearby can outweigh that state.", "The rest of the states lies in shells that aren't named, such as most elements' outer s, or in no orbital, as between the atoms. Most metals' empty p shells aren't projected on, so their neighbours' counts and shares take in part of that weight.", "The empty d shell of Ba is projected on for the shares, and not for the counts.", "The d shell of Ba is wide enough to take in part of the neighbours' states, so its weight in the filled states can be too high.", "These states are calculated without spin–orbit coupling, which would split Ba 5p, Se 4p, Sn 5p and Tl 6p.", "The remaining notes are on the crystal's structure and ground state.", "Without spin–orbit coupling, a narrow gap in r²SCAN+rVV10 of a compound of Sb, Te, Hg or Tl can be too wide as well as too narrow.", "With spin–orbit coupling a gap in r²SCAN+rVV10 is usually too narrow, so it needn't be nearer the real one than the gap without."], "values": {"filled_shells": {"Tl 6s": {"electrons_per_atom": 1.9, "centre_eV": -4.94, "lower_mark_eV": -6.4, "upper_mark_eV": -1.0}, "Tl 6p": {"electrons_per_atom": 1.1, "centre_eV": null, "lower_mark_eV": null, "upper_mark_eV": -1.7}, "Ba 5p": {"electrons_per_atom": 6.0, "centre_eV": -13.47, "lower_mark_eV": -14.1, "upper_mark_eV": -12.6}, "Sn 5s": {"electrons_per_atom": 1.3, "centre_eV": -8.38, "lower_mark_eV": -13.8, "upper_mark_eV": -6.9}, "Sn 5p": {"electrons_per_atom": 2.1, "centre_eV": null, "lower_mark_eV": null, "upper_mark_eV": -2.8}, "Se 4p": {"electrons_per_atom": 4.7, "centre_eV": -2.52, "lower_mark_eV": -5.3, "upper_mark_eV": -1.2}}, "shares_within_0.3_eV_of_the_valence_band_top_percent": {"Se 4p": 65, "Tl 6s": 31, "Tl 6p": 2, "Ba 5d": 1, "the rest": 2}, "shares_within_0.3_eV_of_the_conduction_band_bottom_percent": {"Se 4p": 42, "Sn 5s": 26, "Tl 6p": 14, "Ba 5d": 8, "Sn 5p": 1, "the rest": 8}, "shares_of_the_highest_filled_state_percent": {"Se 4p": 65, "Tl 6s": 34, "the rest": 1}, "shares_of_the_lowest_empty_state_percent": {"Tl 6p": 35, "Se 4p": 28, "Sn 5s": 19, "Ba 5d": 4, "Sn 5p": 3, "the rest": 11}}, "structure": {"cell": {"a": 7.812, "c": 7.887}, "sites": [["Tl", "4c", 0, 0.5, 0], ["Ba", "2a", 0, 0, 0], ["Sn", "2b", 0, 0, 0.5], ["Se", "8i", 0.1891, 0.1891, 0.3116]], "relaxed_in": "r²SCAN+rVV10", "starting_structure": "a calculated one, made by putting other elements into a structure from the Materials Project or the Crystallography Open Database and relaxing it with the learned potential PET-OMat"}, "ground_state": {"method": "r²SCAN+rVV10", "program": "our DFT code", "energy_above_hull_meV_per_atom": 12, "magnetic_order": "none"}, "notes_on_the_results": {"notes": ["Part of Tl 6p lies far down, among the s bands, which pull its lower mark down to −13.4 eV, and can pull its centre too, which comes out at −4.56 eV, so neither is given as a value.", "Part of Sn 5p lies far down, among the s bands, which pull its lower mark down to −13.1 eV, and can pull its centre too, which comes out at −5.58 eV, so neither is given as a value.", "The highest energy at which Ba 5p holds most of the states is −13.52 eV, with no empty range between that and the next filled states."]}, "run_times": {"this_property": ["Our DFT code, r²SCAN+rVV10 single point with density of states, 2 runs (8 atoms, 5×5×5 k-mesh, 10×10×10 k-mesh for the density of states): 16 to 26 s each on 16 vCPUs.", "Of these, the runs added for the analysis of the shells (methods run: r²SCAN+rVV10) used 4.3 vCPU-minutes.", "Of these, the runs added for the analysis of the band edges (methods run: r²SCAN+rVV10) used 6.9 vCPU-minutes.", "A calculation may also rest on runs that weren't added for it."]}}